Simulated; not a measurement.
{"formula": "ScZr3C2Te2", "space_group": "P3m1", "property": "relaxed structure and formation energy", "method": {"name": "r²SCAN", "program": "dft", "known_error": "On compounds other than oxides and halides in our tests, it missed measured formation enthalpies by 0.06 eV per atom and volumes by 1.6% on average. Its competing phases and elements may have used any of our builds. Put on one zero, their energies agreed within 0.13 meV per atom in nine of ten, but about one magnetic run in fifty ended in another state."}, "notes": ["A learned potential took the relaxation's first steps, and DFT finished it. No distortion of lower symmetry was looked for, except any that an order of spins or orbitals brings, so the crystal may be unstable against one.", "The values with spin–orbit coupling rest on a further run, with no atom moved. All the others leave it out.", "The hull is built from a list of measured and predicted phases of these elements, in the same method. Most of those were relaxed by a learned potential and then loosely by DFT, which in a few left the potential's cell as it was.", "In our tests the cohesive energies of 22 transition metals missed by 0.4 eV per atom on average, and a compound carries its elements' errors in proportion.", "The states at the Fermi level are averaged over about 0.1 eV.", "A label such as Zr1 counts that element's sites, in the structure's order.", "Our list of phases has no other structure of this formula, so none was compared."], "structure": {"cell": {"a": 3.558, "c": 13.28}, "sites": [["Sc", "1a", 0, 0, 0], ["Zr", "1a", 0, 0, 0.3199], ["Zr", "1b", "1/3", "2/3", 0.4983], ["Zr", "1b", "1/3", "2/3", 0.8216], ["C", "1c", "2/3", "1/3", 0.4089], ["C", "1c", "2/3", "1/3", 0.9088], ["Te", "1a", 0, 0, 0.6597], ["Te", "1b", "1/3", "2/3", 0.1606]], "relaxed_in": "r²SCAN", "before_relaxation": {"source": "a calculated one from the Open Quantum Materials Database", "space_group": "P3m1", "cell": {"a": 3.553, "c": 13.361}, "sites": [["Sc", "1a", 0, 0, 0], ["Zr", "1a", 0, 0, 0.3209], ["Zr", "1b", "1/3", "2/3", 0.4992], ["Zr", "1b", "1/3", "2/3", 0.8221], ["C", "1c", "2/3", "1/3", 0.4101], ["C", "1c", "2/3", "1/3", 0.9097], ["Te", "1a", 0, 0, 0.6603], ["Te", "1b", "1/3", "2/3", 0.1609]]}}, "values": {"formation_energy_eV_per_atom": -1.039, "energy_above_hull_meV_per_atom": 95, "cohesive_energy_eV_per_atom": 6.15, "band_gap_eV": 0.0, "states_at_fermi_level_per_eV_per_atom": 0.35, "unenhanced_sommerfeld_coefficient_mJ_per_K2_per_mol_of_atoms": 0.83, "density_g_per_cm3": 6.82, "volume_Å3_per_atom": 18.2, "magnetic_order": "none", "formation_energy_with_spin_orbit_eV_per_atom": -1.036, "band_gap_with_spin_orbit_eV": 0.0, "states_at_fermi_level_with_spin_orbit_per_eV_per_atom": 0.34, "dimensions_of_bonding": 3, "is_polar": true, "nearest_neighbours_Å": {"Zr–C": 2.36, "Sc–C": 2.39, "Zr–Te": 2.95}, "neighbours": {"Sc": "3 C at 2.39 Å, 3 Te at 2.96 Å, 3 Zr at 3.14 Å and 6 Sc at 3.56 Å [ScC₃Te₃ octahedron, angles 74 to 96°]", "Zr1 and Zr2": "3 C at 2.37 Å, 3 Te at 2.95 to 2.97 Å and 9 Zr (3 at 3.13 and 6 at 3.56 Å) [ZrC₃Te₃ octahedron, angles 74 to 97°]", "Zr3": "3 C at 2.36 Å, 3 Te at 2.97 Å, 3 Sc at 3.14 Å and 6 Zr at 3.56 Å [ZrC₃Te₃ octahedron, angles 74 to 98°]", "C1": "6 Zr at 2.37 Å", "C2": "3 Zr at 2.36 Å and 3 Sc at 2.39 Å", "Te1": "6 Zr at 2.97 Å", "Te2": "3 Zr at 2.95 Å and 3 Sc at 2.96 Å"}, "lowest_mixture_of_other_formulas": [{"formula": "Zr2CTe", "space_group": "P6_3/mmc", "share_of_atoms": 0.375, "formation_energy_eV_per_atom": -1.05, "structure_is_by_analogy": true}, {"formula": "Zr6C5", "space_group": "C2/m", "share_of_atoms": 0.344, "formation_energy_eV_per_atom": -0.975, "structure_is_from": "Alexandria"}, {"formula": "Sc5Te6", "space_group": "P-3m1", "share_of_atoms": 0.172, "formation_energy_eV_per_atom": -1.433, "structure_is_by_analogy": true}, {"formula": "Sc3Te4", "space_group": "Pbam", "share_of_atoms": 0.109, "formation_energy_eV_per_atom": -1.451, "structure_is_by_analogy": true}], "energy_above_that_mixture_meV_per_atom": 95}, "notes_on_the_results": {"notes": ["Through its 3 C and 3 Te, Sc shares a face with 1 Zr, edges with 6 Sc and 3 Zr, and corners with 9 Zr. Through its 3 C and 3 Te, Zr1 shares a face with 1 Sc, edges with 9 Zr, and corners with 6 Sc and 3 Zr (Zr–C–Zr 180°). Through its 3 C and 3 Te, Zr2 shares a face with 1 Zr, edges with 9 Zr, and corners with 9 Zr (Zr–C/Te–Zr 140 to 180°). Through its 3 C and 3 Te, Zr3 shares a face with 1 Zr, edges with 3 Sc and 6 Zr, and corners with 3 Sc and 6 Zr (Zr–Te–Zr 140°).", "The formation energy is relative to hcp Sc (ferromagnetic in r²SCAN, unlike the real metal; the moments lower that metal by about 40 meV per Sc atom), ω-Zr (lower in r²SCAN than its usual form), graphite and trigonal Te.", "No lower state came from starting with parallel or opposed spins."]}, "run_times": {"relaxation_and_ground_state": ["The learned potential PET-MAD, first guess at the structure, which DFT may not use (8 atoms): 17 s on 4 vCPUs (AMD EPYC).", "r²SCAN single point, 8 runs (8 atoms): from 9 s (300 k-points, light settings) to 20 s (784 k-points) on 4 vCPUs (AMD EPYC), summing to 1.9 min.", "r²SCAN single point, 4 runs (16 atoms, spin-polarised, light settings): from 13 s (144 k-points) to 24 s (150 k-points) on 16 vCPUs (AMD EPYC), summing to 77 s.", "r²SCAN relaxation (8 atoms, 324 k-points, 5 steps): 10 s on 16 vCPUs (AMD EPYC).", "r²SCAN single point with band energies (8 atoms, 363 k-points, bands at 183 k-points): 13 s on 16 vCPUs (AMD EPYC).", "r²SCAN single point with density of states (8 atoms, 144 k-points, 1,152-point k-mesh for the density of states): 16 s on 4 vCPUs (AMD EPYC).", "r²SCAN+SOC single point with density of states (8 atoms, 144 k-points, 1,152-point k-mesh for the density of states): 19 s on 16 vCPUs (AMD EPYC).", "Together these used 41 vCPU-minutes."]}}